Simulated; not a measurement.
{"formula": "Nb3Au", "space_group": "Pm-3n", "property": "phonon-limited electrical resistivity", "method": {"name": "An attempt at harmonic phonons and their coupling to each spin's electrons by linear response in PBEsol, without spin–orbit coupling", "program": "dft", "known_error": "It leaves out magnons and disorder of the spins, and in our tests it gave 0.24 to 0.79 times the measured resistivities of seven magnets that are ordered at 300 K, and Fe's current a polarisation of 21%, against 77% measured in a film (arXiv:2412.20531)."}, "notes": ["It's in PBEsol since we don't run r²SCAN's linear response on magnets."], "caution": "The crystal's structure or ground state is in some doubt; see the notes after the results.", "values": {"resistivity_300K_microohm_cm": null}, "structure": {"cell": {"a": 5.218}, "sites": [["Nb", "6c", 0.25, 0, 0.5], ["Au", "2a", 0, 0, 0]], "relaxed_in": "r²SCAN", "starting_structure": "a measured one from the Crystallography Open Database"}, "ground_state": {"method": "r²SCAN", "program": "dft", "energy_above_hull_meV_per_atom": 5, "magnetic_order": "ferromagnetic", "kind_of_order_is_decided_in_this_method": false}, "notes_on_the_results": {"notes": ["No value is given. PBEsol loses its moments, so the response would be of another state than the ground state's. Either state may be the real one.", "The remaining notes are on the crystal's structure and ground state.", "The magnetic order is undecided, since the lowest states are too close to rank with confidence. DFT often gives a metal weak moments that the real one lacks, so this one's may not be real."]}, "run_times": {"this_property": ["PBEsol single point, 3 runs (8 atoms): from 5 s (54 k-points, spin-polarised) to 13 s (686 k-points, spin-polarised) on 4 vCPUs, summing to 28 s.", "PBEsol relaxation (8 atoms, 256 k-points, spin-polarised, 5 steps): 17 s on 4 vCPUs (Intel Xeon).", "Together these used 3.0 vCPU-minutes."]}}